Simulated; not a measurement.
{"formula": "V2Te3Se", "space_group": "Pm", "property": "plasma frequency and Fermi velocity", "method": {"name": "r²SCAN+rVV10", "program": "The DFT code and BoltzTraP2 26.3.1", "known_error": "In our tests on 28 metals, its plasma frequencies missed the measured ones by 13% in the median and were mostly too high, most of all in the magnets Fe and FeSn, at 1.7 and 2.6 times the measured."}, "notes": ["BoltzTraP2 interpolated the bands from 1420 irreducible k-points. The sums over the Fermi surface are at 300 K, without spin–orbit coupling. The plasma frequency is Drude's, unscreened. All electrons are taken to have one mean free path λ, which isn't calculated. Correlations that make electrons heavier are left out.", "These are the figures of the magnetic order that is given, and can change much with that order.", "The remaining notes are on the crystal's structure and ground state.", "Without a U, r²SCAN+rVV10 can turn an insulating sulfide or selenide with moments into a metal, as r²SCAN did GaV₄S₈ in our tests, though most such metals had no gap in HSE06 either.", "r²SCAN+rVV10 can give a metal moments that are too large, or that the real one lacks, and can choose the wrong order.", "r²SCAN's large moments on V made several metals' volumes over 5% too large in our tests."], "caution": "The crystal's structure or ground state is in some doubt; see the notes after the results.", "structure": {"cell": {"a": 6.544, "b": 3.534, "c": 6.338, "beta": 90.62}, "sites": [["V", "1a", 0, 0, 0], ["V", "1b", 0.418, 0.5, 0.0116], ["Te", "1a", 0.2914, 0, 0.2983], ["Te", "1a", 0.6362, 0, 0.7754], ["Te", "1b", 0.7817, 0.5, 0.244], ["Se", "1b", 0.1281, 0.5, 0.7612]], "relaxed_in": "r²SCAN+rVV10", "starting_structure": "a calculated one from the Open Quantum Materials Database"}, "values": {"plasma_frequency_eV": 2.12, "rms_fermi_velocity_1e5_m_per_s": 3.14, "resistivity_times_mean_free_path_1e-16_ohm_m2": 39.8, "lowest_plasma_frequency_eV": 1.32, "highest_plasma_frequency_eV": 2.74, "resistivity_times_mean_free_path_along_best_axis_1e-16_ohm_m2": 26.5, "resistivity_times_mean_free_path_along_worst_axis_1e-16_ohm_m2": 102}, "ground_state": {"method": "r²SCAN+rVV10", "program": "dft", "energy_above_hull_meV_per_atom": 80, "magnetic_order": "antiferromagnetic", "kind_of_order_is_decided_in_this_method": false}, "notes_on_the_results": {"notes": ["The plasma frequency is 2.74 eV along b, 2.06 at 2° from the normal to the bc plane and 1.32 at 2° from c, with a root mean square of 2.12. On their own k-mesh, these sums have 0.42 states per eV and atom at the Fermi level.", "The resistivity times λ is 26.5 × 10⁻¹⁶ Ω m² along b, 36.0 along a and 102 normal to the ab plane, with a harmonic mean of 39.8.", "The remaining notes are on the crystal's structure and ground state.", "The magnetic order is undecided, since the lowest states are too close to rank with confidence."]}, "run_times": {"this_property": ["r²SCAN+rVV10 single point with band energies, 9 runs (12 atoms, 280 k-points, spin-polarised): from 47 s (bands at 76 k-points) to 1.8 min (bands at 473 k-points) on 16 vCPUs (AMD EPYC), summing to 13 min.", "BoltzTraP2, band interpolation and Boltzmann transport, 4 runs (12 atoms, 14 bands): from 5 s (76 irreducible k-points) to 11 s (1,420 irreducible k-points) on 4 vCPUs (Intel Xeon), summing to 28 s.", "Together these used 3.4 vCPU-hours."]}}